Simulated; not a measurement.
{"formula": "BaAc2Mn2O7", "space_group": "I4/mmm", "property": "magnetic ground state among collinear orders", "method": {"name": "r²SCAN+U (U = 1.7 eV on Mn)", "program": "dft", "known_error": "On oxides and halides with a U in our tests, it told rightly whether a magnet has a net moment or is an antiferromagnet in 158 of 184, missed measured ordered moments by 0.3 μB on average, and gave an order to 10 of 11 that really have none."}, "notes": ["The moments are spins alone, and a site's is that within a sphere whose radius is about 0.4 of its atom's shortest bond.", "The values with spin–orbit coupling rest on a further run, with no atom moved and the spins started along c. All the others leave it out.", "The polarisation is averaged over about 0.1 eV."], "caution": "Some of these results are doubtful; see the notes after them.", "values": {"magnetic_order": "ferromagnetic", "kind_of_order_is_decided_in_this_method": false, "net_moment_μB_per_formula_unit": 8.0, "magnetisation_T": 0.55, "site_moments_μB": {"Mn": 3.52}, "spin_polarisation_at_fermi_level_percent": 100, "whole_band_gap_of_the_insulating_spin_eV": 3.78, "with_spin_orbit": {"sizes_of_spin_moments_μB": {"Mn": 3.52}, "net_spin_moment_μB_per_formula_unit": 8.0}, "without_it_on_the_same_k_points": {"sizes_of_spin_moments_μB": {"Mn": 3.53}, "net_spin_moment_μB_per_formula_unit": 8.0}, "list_of_orders": [{"order": "parallel spins", "energy_meV_per_magnetic_atom": 0}, {"order": "spins opposed in none of the Mn–Mn pairs at 3.98 Å, none at 4.01 Å and all at 7.22 Å", "energy_meV_per_magnetic_atom": 0.3}, {"order": "spins opposed in none of the Mn–Mn pairs at 3.98 Å, all at 4.01 Å and none at 7.22 Å", "energy_meV_per_magnetic_atom": 119}, {"order": "spins opposed in none of the Mn–Mn pairs at 3.98 Å, all at 4.01 Å and all at 7.22 Å", "energy_meV_per_magnetic_atom": 121}, {"order": "spins opposed in all of the Mn–Mn pairs at 3.98 Å, all at 4.01 Å and half at 7.22 Å", "energy_meV_per_magnetic_atom": 380}]}, "structure": {"cell": {"a": 3.973, "c": 21.353}, "sites": [["Ba", "2a", 0, 0, 0], ["Mn", "4e", 0, 0, 0.406], ["Ac", "4e", 0, 0, 0.1801], ["O", "2b", 0, 0, 0.5], ["O", "4e", 0, 0, 0.2984], ["O", "8g", 0, 0.5, 0.1015]], "relaxed_in": "r²SCAN+U (U = 1.7 eV on Mn)", "starting_structure": "a guess, made by putting other elements into another crystal's structure, and relaxing or resizing it with learned potentials"}, "ground_state": {"method": "r²SCAN+U", "program": "dft", "energy_above_hull_meV_per_atom": 1}, "notes_on_the_results": {"notes": ["By their coarse meshes of k-points, the list's energies can be several meV off.", "The magnetic order is undecided, since the lowest states are too close to rank with confidence. One of them has opposed spins and no net moment, and the values are for another. The pairs that O bridges at over 140° are Mn–O–Mn at 3.97 Å (171°) and 4.01 Å (180°).", "This is the lowest state found from eight collinear starts. The list's distances and energies, per Mn, are from rougher runs with fewer k-points, on the structure relaxed from parallel spins. With the two compared states relaxed and with the full k-points, the best other state lies 0.7 meV per Mn higher. The list leaves out further states, from +124 up.", "The Mn ions lie on a symmetry axis and, by a rough count from the net moment, may have their d level partly filled, and no run started from a Jahn–Teller distortion that alternates from ion to ion. So r²SCAN+U could have missed a gap that needs such a distortion, or an order of the orbitals or charges.", "The electrons with a U may settle in several states, and this is the lowest that a search found in this cell.", "It is a half-metal, with its gap in the minority spin.", "The crystal comes out as a metal with its U, which suits insulators: a U favours moments, and an order of charges or orbitals that would open a gap can be missed."]}}